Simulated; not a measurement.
{"formula": "Sr5Nb4O15", "space_group": "P-3c1", "property": "core-level shift in X-ray photoemission", "of": {"line": "Sr 3d", "reference": "strontium, in space group 225"}, "method": {"name": "r²SCAN without spin–orbit coupling, with a core electron taken out of one atom in a supercell of 144 atoms, and the valence electrons relaxed (ΔSCF). Our own script subtracts the reference crystal's result", "program": "VASP 6.6.1, with our DFT code and pydefect 0.10.1 for a charged supercell's images", "known_error": "In our tests on 16 lines of oxides with a gap, 11 shifts were 0.4 to 1.5 eV above the measured ones, by 1.1 on average, and the others, which were Ti's and those of the narrow-gap Bi₂O₂Se, were up to 0.8 below them."}, "notes": ["The hole leaves the supercell charged. The screening part includes a correction of +0.20 eV for its periodic images, with the electrons' permittivity of 4.1 to 4.7 that our DFT code gives in r²SCAN.", "Counted from the valence band's top, as the known error's measurements of such crystals are too, a shift tells as much of that top as of the atom's charge. Counted from the Fermi level, as most spectra are, the line would lie higher by up to that top's real distance from the conduction band. The top is r²SCAN's, whose error differs between kinds of state, so a small shift between two crystals with unlike tops may be the functional's.", "The sites of Sr are numbered as the structure lists them, and a value without a site is the mean over its atoms.", "A positive shift is a higher binding energy than the reference's. The initial-state part is from the level's depth in the ground state, and the screening part is positive where the hole is screened less well than in the reference. Satellites, vibrations and surfaces are left out.", "The level's depth is from the crystal's own cell, and the screening part from two runs of the supercell with the same settings, with the hole and without. There the hole's atom is a species of its own, and the others may have softer PAW files.", "The reference was calculated at its measured structure.", "The remaining notes are on the crystal's structure and ground state.", "In a wide-gap oxide of Ti, V, Nb, Ta, Mo or W, the gap in r²SCAN is typically 0 to 15% below the measured edge of absorption, by our tests."], "structure": {"cell": {"a": 5.671, "c": 22.955}, "sites": [["Sr", "2a", 0, 0, 0.25], ["Sr", "4d", "1/3", "2/3", 0.0297], ["Sr", "4d", "1/3", "2/3", 0.3584], ["Nb", "4c", 0, 0, 0.0906], ["Nb", "4d", "1/3", "2/3", 0.1972], ["O", "6f", 0.4571, 0, 0.25], ["O", "12g", 0.1025, 0.3322, 0.4444], ["O", "12g", 0.12, 0.3321, 0.6539]], "relaxed_in": "r²SCAN", "starting_structure": "a measured one from the Crystallography Open Database"}, "values": {"binding_energy_from_the_valence_band_top_eV": 131.01, "binding_energy_shift_eV": -3.19, "initial_state_part_eV": -4.84, "screening_part_eV": 1.66, "binding_energy_from_the_valence_band_top_by_site_eV": {"Sr1": 131.12, "Sr2": 131.02, "Sr3": 130.95}, "binding_energy_shift_by_site_eV": {"Sr1": -3.08, "Sr2": -3.18, "Sr3": -3.25}, "initial_state_part_by_site_eV": {"Sr1": -4.76, "Sr2": -4.81, "Sr3": -4.92}, "screening_part_by_site_eV": {"Sr1": 1.68, "Sr2": 1.63, "Sr3": 1.67}, "counted_from": "the valence band's top", "reference_counted_from": "the Fermi level"}, "ground_state": {"method": "r²SCAN", "program": "our DFT code", "energy_above_hull_meV_per_atom": 0, "magnetic_order": "none"}, "run_times": {"this_property": ["Our DFT code, r²SCAN DFPT permittivity and Born charges with their ground state (48 atoms, 16 k-points, further k-points of its own for the field's response): 2.1 min on 16 vCPUs (AMD EPYC).", "pydefect, image-charge correction: 1 s on 4 vCPUs (Intel Xeon).", "Its runs, timed or not, include those on its reference."]}}